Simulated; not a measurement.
{"formula": "La2H2ICl3", "space_group": "P3m1", "property": "spin–orbit splittings at the band edges", "method": {"name": "r²SCAN with spin–orbit coupling", "program": "dft", "known_error": "In our tests on 11 semiconductors with no atom heavier than tellurium, r²SCAN's split-off energies were typically 5% under the measured ones (in Carrier and Wei, arXiv:cond-mat/0403409), while its gaps are usually too narrow, and its spin splittings have had only one test against measurement (Sakano et al., arXiv:1205.3005)."}, "notes": ["The bands, and so the gap, were made self-consistent with spin–orbit coupling, with no atom moved.", "The remaining notes are on the crystal's structure and ground state.", "The gap of a halide in r²SCAN+rVV10 is typically 25 to 35% too narrow, by our tests.", "With spin–orbit coupling a gap in r²SCAN+rVV10 is usually too narrow, so it needn't be nearer the real one than the gap without."], "caution": "The crystal's structure or ground state is in some doubt; see the notes after the results.", "structure": {"cell": {"a": 4.083, "c": 13.5}, "sites": [["La", "1a", 0, 0, 0], ["La", "1a", 0, 0, 0.4691], ["H", "1b", "1/3", "2/3", 0.4691], ["H", "1c", "2/3", "1/3", 0.9959], ["I", "1b", "1/3", "2/3", 0.8339], ["Cl", "1b", "1/3", "2/3", 0.1283], ["Cl", "1c", "2/3", "1/3", 0.3389], ["Cl", "1c", "2/3", "1/3", 0.5993]], "relaxed_in": "r²SCAN+rVV10", "starting_structure": "a calculated one from the Open Quantum Materials Database"}, "values": {"r²SCAN_gap_without_the_coupling_eV": 3.58, "r²SCAN_gap_with_the_coupling_eV": 3.27, "valence_top_at": "Γ", "conduction_bottom_at": "K", "valence_spin_splitting_meV": 0, "valence_spin_splitting_coefficient_α_eV_Å": "under 0.05", "conduction_spin_splitting_meV": 15}, "ground_state": {"method": "r²SCAN+rVV10", "program": "dft", "energy_above_hull_meV_per_atom": 4, "magnetic_order": "none"}, "notes_on_the_results": {"notes": ["Without the coupling, neither edge is a threefold level that lies clear of the other bands, so no split-off energy is given.", "Spins at the valence edge: the band's two branches lie within 1 meV of each other. Near Γ they have no splitting that is linear in k, or one with a coefficient under 0.05 eV Å.", "Spins at the conduction edge: the band's two branches lie 15 meV apart, with their spins along [0 0 1]. The edge is a valley away from the k-points at which time reversal makes them meet, so it has no linear coefficient. Of such points the band comes nearest to the edge at M, 137 meV higher, near which its branches part by 2αk, with α of 0.08 eV Å along [0 1 0] and next to nothing across it.", "The remaining notes are on the crystal's structure and ground state.", "The crystal's relaxation moved far from the starting structure."]}, "run_times": {"this_property": ["r²SCAN single point, 2 runs (8 atoms): 8 s (225 k-points) and 9 s (72 k-points) on 4 vCPUs (Intel Xeon).", "r²SCAN single point with band energies, 3 runs (8 atoms, 72 k-points): from 8 s (bands at 29 k-points) to 22 s (bands at 61 k-points) on 4 vCPUs, summing to 50 s.", "r²SCAN+SOC single point with band energies (8 atoms, 72 k-points, with a search for the band edges over many further k-points): 16 s on 16 vCPUs (Intel Xeon).", "Together these used 8.7 vCPU-minutes."]}}